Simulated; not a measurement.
{"formula": "CaAu2SiTe4", "space_group": "I222", "property": "electric field gradients and quadrupole couplings", "method": {"name": "r²SCAN+rVV10", "program": "dft", "known_error": "These runs use's own PAW data, which differ from the ground state's."}, "notes": ["The gradients are for atoms at rest. Vzz is the tensor's principal value of largest size. A coupling is the size of eQVzz/h, for the isotope's tabulated quadrupole moment Q (Stone, IAEA, INDC(NDS)-0833, 2021).", "Spin–orbit coupling is left out, which can move the gradients at and beside Au and Te. In our tests it moved some heavy elements' by next to nothing, and Bi's in Bi₂Se₃ by over half.", "The remaining notes are on the crystal's structure and ground state.", "Without spin–orbit coupling, a narrow gap in r²SCAN+rVV10 of a compound of Sb, Te, Hg or Tl can be too wide as well as too narrow."], "caution": "Some of these results are doubtful; see the notes after them.", "values": {"sites": {"Ca": {"Vzz_1e21_V_per_m2": -2.42, "asymmetry": 0.31, "isotope": "43Ca", "quadrupole_coupling_size_MHz": 2.39, "highest_NQR_line_MHz": 0.506}, "Au": {"Vzz_1e21_V_per_m2": -39.0, "asymmetry": 0.06, "Vzz_axis": "towards a neighbouring Te", "isotope": "197Au", "quadrupole_coupling_size_MHz": 516, "highest_NQR_line_MHz": 258}, "Si": {"Vzz_1e21_V_per_m2": 0.57, "asymmetry": 0.58}, "Te": {"Vzz_1e21_V_per_m2": 38.9, "asymmetry": 0.99}}}, "structure": {"cell": {"a": 7.111, "b": 7.618, "c": 9.038}, "sites": [["Ca", "2a", 0, 0, 0], ["Au", "4h", 0.5, 0.3025, 0], ["Si", "2d", 0, 0.5, 0], ["Te", "8k", 0.2022, 0.31, 0.1677]], "relaxed_in": "r²SCAN+rVV10", "starting_structure": "a calculated one from the Alexandria database"}, "ground_state": {"method": "r²SCAN+rVV10", "program": "dft", "energy_above_hull_meV_per_atom": 96, "magnetic_order": "none"}, "notes_on_the_results": {"notes": ["Among the atoms of Au, Vzz lies along 2 different directions.", "By Löwdin's projections in the DFT code, Au's d orbitals hold 9.78 electrons, and dxy + dx²−y² − (dxz + dyz)/2 − dz² is +0.15, with z along the axis of Vzz. These counts move charge from anions to cations, so they compare only between sites with like neighbours, and to about 0.03 electron. A positive imbalance makes Vzz more positive, but uneven p orbitals, which aren't counted, often outweigh it.", "The gradient at Au is less sure than the known error says. Those of linear gold(I) were 11 to 38% too small, and those of square-planar gold(III) up to 1.9 mm/s off, most of all where the measured one is near zero.", "Where the asymmetry is near 1, Vzz's sign and axis say little."]}, "run_times": {"this_property": ["r²SCAN+rVV10 single point with electric field gradients (8 atoms, 144 k-points): 46 s on 4 vCPUs (Intel Xeon).", "r²SCAN+rVV10 single point (8 atoms, 144 k-points): 39 s on 4 vCPUs (AMD EPYC).", "Together these used 5.7 vCPU-minutes."]}}